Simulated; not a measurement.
{"formula": "La2SiO5", "space_group": "P2_1/c", "property": "point defect", "of": {"defect": "N on O's site", "site": ["O", "4e", 0.2916, 0.0725, 0.3674]}, "method": {"name": "r²SCAN supercell at one k-point, searched from several starting structures in PBEsol, relaxed in VASP, given its energies by single points in our DFT code, corrected for its size, and set against HSE06's band edges", "program": "VASP 6.6.1 for the supercells' structures, with our DFT code for their energies, our DFT code for the band edges and the permittivity, and pydefect 0.10.1 for the correction", "known_error": "Twenty-four acceptors' levels were 0.26 eV from measured ones on average, and mostly too deep; formation energies were 0.5 eV off for Schottky and Frenkel pairs, nearly all in halides, and a like calculation of neutral oxygen vacancies was 0.8 eV off. All those tests but the oxygen vacancies' had VASP's energies for the supercells, and not our DFT code's. The cells weren't relaxed again in our DFT code, which would usually change the energies only slightly. A capture's relaxation and emission peak are more sensitive to that."}, "notes": ["No charge more positive than +3 was calculated, though it may reach one, so a level may be missing, and the formation energy too high. Only the nearest neighbours are listed, so longer bonds may be left out. HSE06 often makes so wide a gap too narrow, by a few tenths of an eV or, in the widest, by over 2 eV, so levels may lie further from one edge or both than is given, and one just inside the true gap may be missed. The edges' error also passes into the formation energies of charged states, and of those with a shallow or localised carrier.", "The remaining notes are on the crystal's structure and ground state.", "The gap in r²SCAN is typically 20 to 30% too narrow, by our tests."], "caution": "Some of these results are doubtful; see the notes after them.", "structure": {"cell": {"a": 9.307, "b": 7.591, "c": 7.023, "beta": 108.86}, "sites": [["La", "4e", 0.0106, 0.125, 0.233], ["La", "4e", 0.3895, 0.1566, 0.0947], ["Si", "4e", 0.299, 0.5755, 0.0421], ["O", "4e", 0.112, 0.1269, 0.9531], ["O", "4e", 0.1207, 0.6313, 0.9944], ["O", "4e", 0.2916, 0.0725, 0.3674], ["O", "4e", 0.3656, 0.0372, 0.7515], ["O", "4e", 0.4087, 0.7412, 0.0529]], "relaxed_in": "r²SCAN", "starting_structure": "a calculated one from the Materials Project"}, "values": {"host_band_gap_eV": 6.24, "stable_charges": null, "transition_levels": [{"charges": "+3/+1", "above_valence_band_eV": null, "below_conduction_band_eV": null}, {"charges": "+1/0", "above_valence_band_eV": null, "below_conduction_band_eV": null}, {"charges": "0/-1", "above_valence_band_eV": null, "below_conduction_band_eV": null}], "formation_energy_with_fermi_level_at_valence_band_top_eV": {"+3": null, "+2": null, "+1": null, "0": 2.25, "-1": 4.27}, "formation_energy_with_fermi_level_in_mid_gap_eV": 1.15, "growth_for_these_energies": {"favours_the_defect": "most", "chemical_potentials_from_elements_at_0_K_eV": {"N": -1.03, "O": -4.29}, "in_equilibrium_with": ["N₂ gas at 1000 K and 1 bar", "solid La₄SiO₈ (structure by analogy)", "solid La₃Si₆N₁₁ from the Materials Project"]}, "unpaired_electrons": {"+3": null, "+1": 0, "0": 1, "-1": 0}, "capture_of_a_carrier": {"charge_before": 0, "captures": "electron", "zero_phonon_line_eV": 4.22, "relaxation_energy_eV": 1.22, "mean_phonon_energy_meV": 57, "huang_rhys_factor": 21.4, "classical_barrier_to_nonradiative_capture_eV": 1.83, "emission_peak_if_radiative_eV": 2.99, "emission_width_at_300_K_eV": 0.7}}, "ground_state": {"method": "r²SCAN", "program": "our DFT code", "energy_above_hull_meV_per_atom": 0, "magnetic_order": "none"}, "notes_on_the_results": {"notes": ["Charges from +3 to −1 were calculated, in a supercell of 64 atoms whose images lie 9.7 Å apart. There, at one mean-value k-point, away from Γ, VASP relaxed 16 defect structures with PBEsol, and then, with r²SCAN, the best at each charge that the defect held. A relaxation stops, often at its first step in the second functional, once it is predicted to gain under 4 meV more in the first or 8 meV in the second, and that gain is counted. One that runs out of steps may have up to 50 meV left. The size correction (after Kumagai and Oba) uses a static permittivity of 13.3 to 15.9 by axis. Of three sites it is on the one that is lowest at a charge of −1, by 0.29 and 0.53 eV in PBEsol. Its other charges were started only there, and on another site its levels may differ. Of the five sites that O has, only three were calculated.", "Aligned by the mean electrostatic potential, HSE06's valence-band top lies 0.71 eV below r²SCAN's, and its conduction-band bottom 0.40 eV above r²SCAN's, whose gap is 5.13 eV with the supercell's settings. Unless it is said below, a deep level stays put while those edges move, so its depth changes by that edge's shift.", "The formation energies and levels are from single points in our DFT code with r²SCAN, at the same k-point, on the structures that VASP relaxed: the perfect cell's and the defect's at charges of +3, +2, +1, 0 and −1. The elements' energies are our DFT code's too, as the chemical potentials are. The structures, the spins, the orbitals that decide which states count and the relaxation that follows a capture are VASP's. So are r²SCAN's own gap and band edges above.", "At a charge of −1, it has 1 Si at 1.69 Å and 3 La at 2.38 to 2.46 Å, where O had 1 Si at 1.65 Å and 3 La at 2.46 to 2.58 Å. At a charge of 0, with one unpaired electron and 69% of the atoms' spin on one N, it has 1 Si at 1.72 Å and 2 La at 2.45 to 2.58 Å, where O had 1 Si at 1.65 Å and 2 La at 2.46 to 2.51 Å. At a charge of +3, it has 2 O at 1.43 to 1.50 Å, where O had 1 Si at 1.65 Å and 2 La at 2.46 to 2.51 Å, and lies 0.7 Å off the site, and 2 O atoms have moved 0.9 to 1.2 Å towards the defect's site.", "At a charge of +1 it or the atoms near it can rearrange, but the best such structure that was found misses being stable by 0.16 eV where it comes nearest: it has 1 O at 1.55 Å, 1 Si at 1.76 Å and 1 La at 2.40 Å, where O had 1 Si at 1.65 Å and 2 La at 2.46 to 2.51 Å, and lies 0.6 Å off the site, and one O atom has moved 0.9 Å towards the defect's site.", "At a charge of 0 the defect can capture an electron from the conduction-band bottom, which frees 4.22 eV. The atoms then move, by 3.1 amu^½ Å in mass-weighted distance, and give 1.22 eV to phonons, so the emission peaks at 2.99 eV. Of that relaxation, 0.42 eV is the correction for the cell's size, mostly for the ions' polarisation beyond it. The motion and its forces are only those within the cell. By the forces that set off that motion, the phonons' mean energy is 57 meV, and so the Huang–Rhys factor is 21. That makes the band 0.62 eV wide at half its height in the cold, and 0.70 eV at 300 K. The two states' parabolas cross 1.8 eV up, which is the classical barrier to capture without light. Any error in HSE06's gap passes into these energies. Stiff modes rule the phonons' mean energy, so the Huang–Rhys factor is a lower bound. In our tests in GaN, this method's emission peaks were 0.15 to 0.9 eV too low.", "Much of the conduction-band bottom lies on La, whose 4f levels r²SCAN misplaces, so the defect's levels are less sure than usual.", "The closed shell at a charge of +1 came out unstable beside a stable open one, from whose structure it wasn't started. So a lower form or spin of it may have been missed, and its energy and levels aren't settled.", "These numbers aren't settled, and are only for information. With the Fermi level at the valence-band top, the formation energy came out at 0.75 eV at a charge of +1.", "N₂ and O₂ are taken as no richer than at 1000 K and 1 bar, and all else is at 0 K. With the Fermi level near enough to the valence-band top, or less than 1.96 eV below the conduction-band bottom, its energy is below zero, so it would form until it had pushed the Fermi level back.", "With two or more holes, this defect may have a lower structure than the search found, since the atoms around it can then bond or move in more ways than were tried. So the values that this is likeliest to change aren't given, and the others are for the structures that were found.", "The remaining notes are on the crystal's structure and ground state.", "Learned potentials relaxed some other structures of this formula and put them higher, and DFT didn't calculate them, so one may still be lower."]}, "run_times": {"this_property": ["Our DFT code, r²SCAN single point, 7 runs: from 11 s (32 atoms, 24 k-points) to 45 s (64 atoms, 1 k-point, spin-polarised) on 4 vCPUs, summing to 2.9 min.", "Our DFT code, HSE06 single point with band energies (32 atoms, 12 k-points, bands at 4 k-points): 3.3 min on 16 vCPUs (AMD EPYC).", "Our DFT code, r²SCAN single point with band energies (32 atoms, 54 k-points, bands at 4 k-points): 13 s on 16 vCPUs (Intel Xeon).", "Our DFT code, r²SCAN DFPT Γ-point phonons, permittivity and Born charges with their ground state (32 atoms, 24 k-points, further k-points of its own for the field's response): 65 s on 16 vCPUs (AMD EPYC).", "pydefect, finite-size charge corrections, 19 runs: 2 to 4 s each on 4 vCPUs, summing to 43 s.", "Its runs, timed or not, include those on the perfect crystal, and any on an element, but not those behind its hull of competing phases."]}}